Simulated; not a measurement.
{"formula": "MgAu2F8", "space_group": "P2_1/c", "property": "point defect", "of": {"defect": "Li on Mg's site"}, "method": {"name": "DD-RSH-CAM supercell at one k-point, with the atoms held where r²SCAN left them after a search in PBEsol, and corrected for its size", "program": "VASP 6.6.1, with our DFT code for the band gap and the permittivities, and pydefect 0.10.1 for the correction", "known_error": "Four deep acceptors' levels were 0.4 to 1.2 eV deeper than measured."}, "notes": ["Charges from +3 to −1 were calculated, in a supercell of 88 atoms whose images lie 11.1 Å apart. There, at one mean-value k-point, away from Γ, VASP relaxed 15 defect structures with PBEsol, and then, with r²SCAN, the best at each charge that the defect held. A relaxation stops, often at its first step in the second functional, once it is predicted to gain under 4 meV more in the first or 8 meV in the second, and that gain is counted. One that runs out of steps may have up to 50 meV left. The size correction (after Kumagai and Oba) uses a static permittivity of 3.8 to 4.9 by axis.", "Only the nearest neighbours are listed, so longer bonds may be left out.", "The remaining notes are on the crystal's structure and ground state.", "In our tests on compounds of Rh, Ir, Pd, Pt or Au with oxygen or a halogen, the gap in r²SCAN was typically 30 to 50% narrower than HSE06's, which may itself be too wide.", "With spin–orbit coupling a gap in r²SCAN is usually too narrow, so it needn't be nearer the real one than the gap without."], "caution": "Some of these results are doubtful; see the notes after them.", "values": {"host_band_gap_eV": 7.74, "stable_charges": [0, -1], "further_charges_may_be_stable": true, "transition_levels": [{"charges": "0/-1", "above_valence_band_eV": 2.38, "below_conduction_band_eV": 5.36}]}, "structure": {"cell": {"a": 5.494, "b": 5.543, "c": 10.694, "beta": 109.55}, "sites": [["Mg", "2a", 0, 0, 0], ["Au", "4e", 0.3715, 0.206, 0.3363], ["F", "4e", 0.0739, 0.0986, 0.19], ["F", "4e", 0.1671, 0.2109, 0.4553], ["F", "4e", 0.3251, 0.6866, 0.521], ["F", "4e", 0.4287, 0.6974, 0.2788]], "relaxed_in": "r²SCAN", "starting_structure": "a measured one from the Crystallography Open Database"}, "ground_state": {"method": "r²SCAN", "program": "our DFT code", "energy_above_hull_meV_per_atom": 0, "magnetic_order": "none"}, "notes_on_the_results": {"notes": ["VASP then ran DD-RSH-CAM on three of the defect's structures and on the perfect cell, with the atoms held. Those are the states that were stable in r²SCAN or might become so, and the hybrid hasn't tested any other charge. The valence-band top is the perfect cell's highest level, moved by r²SCAN's step from its k-point to the true top, and the gap of 7.7 eV is DD-RSH-CAM's by our DFT code. These values leave out spin–orbit coupling, which narrows the ground state's gap by 0.14 eV. DD-RSH-CAM's share of exact exchange falls from 100% at short range to 39% at long range, which is the inverse of the crystal's electronic permittivity, and is half way between at 0.3 Å. Where a band edge is made of d levels whose shell isn't full, DD-RSH-CAM's gap can be far too wide: by 1 to 3 eV in the monoxides from MnO to NiO (Liu et al., 2020, J. Phys.: Condens. Matter 32, 015502). In our tests it is 0.7 eV too wide in TiO₂, whose shell is empty, and in LiCoO₂, whose cobalt has no moment, it is 6.5 eV where HSE06 gives 4.2.", "As the Fermi level rises through the gap, the defect's charge goes from 0 to −1. (0/−1) lies 2.38 eV above the valence-band top and 5.36 eV below the conduction-band bottom. No positive state was found to be stable in the gap (but no starting structure put a second hole into the first one's distortion).", "Counting from the valence-band top, the study from r²SCAN's energies, in HSE06's gap of 4.2 eV, has (0/−1) at 1.69 eV. That puts (0/−1) 2.49 eV below HSE06's conduction-band bottom. That study's energy at a charge of 0 isn't plain r²SCAN's, whose self-interaction tends to spread a carrier. The trapped hole's energy is taken from its orbital, as calculated in the same structure without that carrier.", "At a charge of −1, it has 6 F at 1.97 to 2.07 Å, where Mg had 6 F at 1.98 to 2.01 Å. At a charge of 0, with one unpaired electron and 77% of the atoms' spin on one F, it has 5 F at 1.86 to 2.05 Å, where Mg had 6 F at 1.98 to 2.01 Å (of which 1 F is now 2.53 Å away), and lies 0.3 Å off the site.", "At a charge of 0, DD-RSH-CAM leaves a force of 2.8 eV/Å, net of any in the perfect cell, on an atom, so that state might gain up to some tenths of an eV by relaxing. With self-interaction taken out, the study in r²SCAN traps a hole 1.69 eV from the valence-band top, at a charge of 0. Methods can differ by half an eV or more on such a carrier, even on one structure.", "The remaining notes are on the crystal's structure and ground state.", "Learned potentials relaxed some other structures of this formula and put them higher, and DFT didn't calculate them, so one may still be lower."]}, "run_times": {"this_property": ["Our DFT code, r²SCAN DFPT permittivity and Born charges with their ground state (22 atoms, 48 k-points, further k-points of its own for the field's response): 30 s on 16 vCPUs (AMD EPYC).", "Our DFT code, RPA@r²SCAN dielectric matrix at one q-point with its ground state (22 atoms, 2 k-points, 1,280 empty bands, 150 eV screening cutoff): 31 s on 16 vCPUs (AMD EPYC).", "Our DFT code, DD-RSH-CAM single point (22 atoms, 36 k-points): 2.2 min on 16 vCPUs (AMD EPYC).", "Our DFT code, DD-RSH-CAM's screened stand-in single point with band energies (22 atoms, 36 k-points, bands at 4 k-points): 3.2 min on 16 vCPUs (AMD EPYC).", "Our DFT code, r²SCAN single point (22 atoms, 36 k-points): 12 s on 4 vCPUs (AMD EPYC).", "Our DFT code, HSE06 single point with band energies (22 atoms, 36 k-points, bands at 4 k-points): 2.1 min on 16 vCPUs (AMD EPYC).", "Our DFT code, r²SCAN single point with band energies (22 atoms, 72 k-points, bands at 4 k-points): 19 s on 4 vCPUs (AMD EPYC).", "Our DFT code, r²SCAN DFPT Γ-point phonons, permittivity and Born charges with their ground state (22 atoms, 48 k-points, further k-points of its own for the field's response): 86 s on 16 vCPUs (AMD EPYC).", "pydefect, finite-size charge corrections, 24 runs: 2 to 4 s each on 4 vCPUs, summing to 58 s.", "Its runs, timed or not, include those on the perfect crystal, and the semilocal search for the defect's structures."]}}